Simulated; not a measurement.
{"formula": "Ca2MgRh4Ga3", "space_group": "P-4m2", "property": "electric field gradients and quadrupole couplings", "method": {"name": "r²SCAN", "program": "dft", "known_error": "In our tests on 74 crystals, 83 quadrupole couplings of various elements lay typically 10% from the measured ones, and within 25% four times in five, though small ones can be far off."}, "notes": ["The gradients are for atoms at rest. Vzz is the tensor's principal value of largest size. A coupling is the size of eQVzz/h, for the isotope's tabulated quadrupole moment Q (Stone, IAEA, INDC(NDS)-0833, 2021). A site's number counts its element's sites in the structure's order."], "caution": "Some of these results are doubtful; see the notes after them.", "structure": {"cell": {"a": 4.26, "c": 10.098}, "sites": [["Ca", "2g", 0, 0.5, 0.265], ["Mg", "1a", 0, 0, 0], ["Rh", "1c", 0.5, 0.5, 0.5], ["Rh", "1d", 0, 0, 0.5], ["Rh", "2g", 0, 0.5, 0.8648], ["Ga", "1b", 0.5, 0.5, 0], ["Ga", "2g", 0, 0.5, 0.6218]], "relaxed_in": "r²SCAN", "starting_structure": "a calculated one from the Alexandria database"}, "values": {"sites": {"Ca": {"Vzz_1e21_V_per_m2": 0.1, "asymmetry": 0.57, "isotope": "43Ca", "quadrupole_coupling_size_MHz": 0.097, "highest_NQR_line_MHz": 0.02}, "Mg": {"Vzz_1e21_V_per_m2": 0.37, "asymmetry": 0.0, "isotope": "25Mg", "quadrupole_coupling_size_MHz": 1.76, "highest_NQR_line_MHz": 0.528}, "Rh1": {"Vzz_1e21_V_per_m2": 7.81, "asymmetry": 0.0}, "Rh2": {"Vzz_1e21_V_per_m2": 7.68, "asymmetry": 0.0}, "Rh3": {"Vzz_1e21_V_per_m2": -1.81, "asymmetry": 0.77}, "Ga1": {"Vzz_1e21_V_per_m2": 0.38, "asymmetry": 0.0, "Vzz_axis": "along c", "isotope": "69Ga", "quadrupole_coupling_size_MHz": 1.58, "highest_NQR_line_MHz": 0.789}, "Ga2": {"Vzz_1e21_V_per_m2": -2.13, "asymmetry": 0.01, "Vzz_axis": "along c (towards a neighbouring Rh)", "isotope": "69Ga", "quadrupole_coupling_size_MHz": 8.79, "highest_NQR_line_MHz": 4.4}}}, "ground_state": {"method": "r²SCAN", "program": "dft", "energy_above_hull_meV_per_atom": 60, "magnetic_order": "none"}, "notes_on_the_results": {"notes": ["By Löwdin's projections, Ga1's p orbital along the axis of Vzz holds 0.80 electrons, and the two across it 0.82 each on average; Ga2's p orbital along the axis of Vzz holds 0.79 electrons, and the two across it 0.74 each on average. These counts move charge from anions to cations, so they compare only between sites with like neighbours, and to about 0.03 electron. In our tests an imbalance of under 0.2 electron followed the gradient poorly.", "At Ca, Mg, Rh1, Rh2 and Rh3, a coarser mesh of k-points may change the gradient by up to a quarter, or by 0.04 × 10²¹ V/m² where it is small."]}, "run_times": {"this_property": ["r²SCAN single point with electric field gradients (10 atoms, 2,250 k-points): 34 s on 16 vCPUs (AMD EPYC).", "r²SCAN single point with electric field gradients (10 atoms, 1,024 k-points): 54 s on 4 vCPUs (AMD EPYC).", "r²SCAN single point (10 atoms, 486 k-points): 44 s on 4 vCPUs (AMD EPYC).", "Together these used 16 vCPU-minutes."]}}